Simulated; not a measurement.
{"formula": "Ta2Fe", "space_group": "P-3m1", "property": "altermagnetism and spin splitting", "method": {"name": "r²SCAN", "program": "dft", "known_error": "Its classing of a given order agreed with a second analysis for all 137 antiferromagnets in our tests, so it is as sure as the calculated order and structure."}, "notes": ["The values leave out spin–orbit coupling.", "The remaining notes are on the crystal's structure and ground state.", "r²SCAN puts the magnetic metals Cr, Fe and Co too low in energy beside many of their compounds, so one that has been made can seem unstable, most of all where that element is among its competing phases.", "r²SCAN can give a metal moments that are too large, or that the real one lacks, and can choose the wrong order."], "caution": "The crystal's structure or ground state is in some doubt; see the notes after the results.", "structure": {"cell": {"a": 4.462, "c": 5.45}, "sites": [["Ta", "1a", 0, 0, 0], ["Ta", "1b", 0, 0, 0.5], ["Ta", "2d", "1/3", "2/3", 0.1779], ["Fe", "2d", "1/3", "2/3", 0.6713]], "relaxed_in": "r²SCAN", "starting_structure": "a guess, made by putting other elements into a known structure and scaling its cell"}, "values": {"is_altermagnet": false, "largest_spin_moment_within_a_sphere_μB": 1.96}, "ground_state": {"method": "r²SCAN", "program": "dft", "energy_above_hull_meV_per_atom": 144, "magnetic_order": "antiferromagnetic"}, "notes_on_the_results": {"notes": ["In the calculated order, spins are opposed in 1/3 of the Fe–Fe pairs at 3.18 Å and in 2/3 at 4.41 Å. The real crystal's pattern can be another.", "It isn't an altermagnet, since a translation takes one spin's atoms to the other's, which makes the two spins' bands the same at every k-point. None of the orders that were searched is one.", "The remaining notes are on the crystal's structure and ground state.", "Another structure of this formula, one built by analogy with a form of Ta₂Ni, in space group I4/mcm, lies 83 meV per atom below the crystal.", "In its magnetic order, a distortion strains the crystal by up to 0.6% and shifts atoms by up to 0.02 Å, which is averaged out in the structure that is given."]}}